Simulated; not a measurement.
{"formula": "Ca2FeO4", "space_group": "I4_1/acd", "property": "magnetocrystalline anisotropy and orbital moments", "method": {"name": "r²SCAN with spin–orbit coupling, by second variation with a local stand-in for r²SCAN's exchange–correlation kernel in the spins' response", "program": "dft", "known_error": "On 20 ferromagnetic metals in our tests, given their measured structures and orders, it had the measured easy direction for 15 and the anisotropy constant within a factor of two for 10, but another order can reverse its sign."}, "notes": ["These values belong to the calculated collinear order, which may well not be the real one, and another order would have others.", "The finest k-mesh has 1,176 points, with 182 empty bands and a smearing of 0.1 eV.", "An element's sites are numbered as they come in the structure.", "The remaining notes are on the crystal's structure and ground state.", "r²SCAN+U can choose the wrong magnetic order, or give one to a crystal that really has none."], "caution": "The crystal's structure or ground state is in some doubt; see the notes after the results.", "structure": {"origin_choice": 2, "cell": {"a": 5.283, "c": 23.832}, "sites": [["Ca", "16d", 0, 0.25, 0.0521], ["Fe", "8a", 0, 0.25, 0.375], ["O", "16d", 0, 0.25, 0.2933], ["O", "16f", 0.2203, 0.4703, 0.125]], "relaxed_in": "r²SCAN+U (U = 2.5 eV on Fe)", "starting_structure": "a calculated one from the Alexandria database"}, "values": {"anisotropy_constant_MJ_per_m3": null}, "ground_state": {"method": "r²SCAN+U", "program": "dft", "energy_above_hull_meV_per_atom": 5, "magnetic_order": "ferromagnetic", "kind_of_order_is_decided_in_this_method": false}, "notes_on_the_results": {"notes": ["None of the figures below is given as a value, since it is an oxide or a halide that comes out as a metal, which is often false and then spoils the anisotropy.", "Spin–orbit coupling is added to the collinear state by second variation. In r²SCAN the spin moments within atomic spheres are Fe 3.10, O1 0.06, O2 0.13 μB. This calculation leaves out the U, so its moments and gap differ from the ground state's. The net spin moment gives μ₀M = 0.54 T.", "The easy axis comes out as c. Spins at right angles to it, along a, cost 0.088 meV per magnetic atom more, so K = 0.170 MJ/m³, to within about 0.021 from the k-points and their smearing.", "Orbital moments within atomic spheres, in second variation, with the spins along c and then along a, and positive where parallel to the atom's spin: Fe 0.017 and 0.009; O2 0.003 and 0.001 μB.", "The remaining notes are on the crystal's structure and ground state.", "The magnetic order is undecided, since the lowest states are too close to rank with confidence.", "The gap depends on the order: in r²SCAN+U and on the same k-points, another state, with opposed spins and no net moment, has a gap of 0.31 eV.", "The Fe ions lie on a symmetry axis and, by a rough count from the net moment, may have their d level partly filled, and no run started from a Jahn–Teller distortion that alternates from ion to ion. So r²SCAN+U could have missed a gap that needs such a distortion, or an order of the orbitals or charges.", "The crystal comes out as a metal with its U, which suits insulators: a U favours moments, and an order of charges or orbitals that would open a gap can be missed."]}, "run_times": {"this_property": ["r²SCAN single point with force-theorem magnetic anisotropy, 2 runs (28 atoms, 147 k-points, spin-polarised): 2.4 min and 5.9 min (1,176-point k-mesh for the non-self-consistent bands) on 16 vCPUs (Intel Xeon).", "pymatgen, Ewald sums of magnetic dipoles: 1 s on 4 vCPUs (AMD EPYC).", "Together these used 2.2 vCPU-hours."]}}